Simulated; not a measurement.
{"formula": "BaSn(AsO4)2", "space_group": "C2/m", "property": "refractive index and optical absorption", "method": {"name": "r²SCAN by independent particles, moved to HSE06's gap, without excitons, local fields, phonons or spin–orbit coupling", "program": "dft", "known_error": "In our tests on 54 crystals with direct gaps over 1.2 eV, it missed the refractive index measured below the gap by 3% on average, while Abbe numbers were about a quarter too high, and absorption near the edge was often only half the measured."}, "notes": ["The remaining notes are on the crystal's structure and ground state.", "The gap in r²SCAN is typically 20 to 30% too narrow, by our tests."], "values": {"refractive_index_at_long_wavelengths": 1.73, "electronic_permittivity": 2.99, "refractive_index_at_589_nm": 1.75, "refractive_index_at_589_nm_by_polarisation": {"nearly perpendicular to the bc plane": 1.73, "along b": 1.73, "at 4° from c": 1.79}, "birefringence_at_long_wavelengths": 0.058, "birefringence_at_589_nm": 0.06, "abbe_number": 49, "onset_of_direct_absorption_at_1_per_μm_eV": 5.23, "onset_above_band_gap_eV": 0.39, "onset_of_direct_absorption_at_10_per_μm_eV": 6.23, "direct_absorption_at_589_nm_per_μm": 0, "efficiency_of_an_ideal_solar_cell_0.5_μm_thick_by_direct_absorption_percent": 0.0}, "structure": {"cell": {"a": 8.316, "b": 5.51, "c": 7.994, "beta": 94.67}, "sites": [["Ba", "2a", 0, 0, 0], ["Sn", "2c", 0, 0, 0.5], ["As", "4i", 0.3735, 0, 0.7067], ["O", "4i", 0.2425, 0, 0.5352], ["O", "4i", 0.3092, 0, 0.8977], ["O", "8j", 0.0078, 0.249, 0.3077]], "relaxed_in": "r²SCAN", "starting_structure": "a calculated one, made by putting other elements into a structure from the Materials Project or the Crystallography Open Database and relaxing it with the learned potential PET-OMat"}, "ground_state": {"method": "r²SCAN", "program": "dft", "energy_above_hull_meV_per_atom": 0, "magnetic_order": "none"}, "notes_on_the_results": {"notes": ["Every transition is moved up by 1.18 eV, which makes the least direct gap 4.94 eV, as in HSE06. The band gap in HSE06 is 4.84 eV, and without phonons nothing is absorbed between the two.", "The transition across r²SCAN's least direct gap, at Γ, is weak: its Kane energy 2|p|²/m is 0.56 eV, as a mean over polarisations. The first transition at that point whose mean Kane energy is 1 eV or more lies 0.99 eV higher.", "Some polarisation reaches 1 per μm at 4.98 eV, and at 5.89 eV all of them do, a spread of 0.91 eV. The first polarisation lies along b and the last nearly perpendicular to the ab plane, 90° apart.", "Up to 12 eV, the mean ε₂, smoothed, has peaks of 1.8 at 7.4 eV and 2.7 at 8.9 eV.", "The onsets share the error of HSE06's gap. In our tests on crystals other than halides to which it gave 4 to 6 eV, HSE06 missed 14 measured band gaps by 0.4 eV on average, nearly always too narrow, and 28 edges of absorption by as much, either way."]}, "run_times": {"this_property": ["HSE06 single point with band energies (12 atoms, 30 k-points, bands at 4 k-points): 9 s on 16 vCPUs (AMD EPYC).", "r²SCAN single point with independent-particle optics, 2 runs (12 atoms, 96 k-points): 12 s (1 k-point for the optics, 27 empty bands) and 3.5 min (44 empty bands) on 4 vCPUs (AMD EPYC).", "Together these used 17 vCPU-minutes."]}}